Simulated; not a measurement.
{"material": "SrHfO₃/AgNbO₃ on NdScO₃(001)", "family": "junctions of perovskite oxides", "design": {"substrate": "NdScO3", "face": "001", "first": "SrHfO3", "second": "AgNbO3"}, "junction": "SrHfO₃/AgNbO₃ on NdScO₃(001)", "structure": "perovskite", "substrate": "NdScO₃", "face": "(001)", "method": {"program": "dft", "version": "0.2.0 for most permittivities and relaxations of superlattices", "settings": "PAW at 520 eV. Each layer is relaxed in r²SCAN as a strained bulk crystal. Its band edges are those of a dielectric-dependent hybrid, which is PBE0 with its share of exact exchange set once to the inverse of the layer's electronic permittivity in r²SCAN. r²SCAN adds the shifts from a finer k-mesh and from spin–orbit coupling. The potentials at the atoms of an r²SCAN superlattice line up the two layers, whose middles are held while the interfaces relax, and the barriers are the mean of its two interfaces'."}, "check_against_measurements": {"summary": "The barrier for holes was compared with five measured junctions (Schafranek et al., 2011; Treske et al., 2015; Baniecki et al., 2017; Kim et al., 2019; Hoffmann et al., 2026), which are too few for a verdict. Two of the five are photoemission values that their authors think 0.3 and 0.4 eV too small, and two more junctions were left out since laboratories disagree. Its mean error was 0.58 eV in a value, more than the measured values' mean size of 0.34 eV, and 0.43 eV in a change between two junctions, which beats predicting no change (0.73 eV) only through one of the five. Two barriers calculated as 1.1 eV were measured as 0.16 and 0.30 eV, and one calculated as −0.54 eV as 0.15 eV. HSE06, which hadn't been chosen beforehand, did better on the same five, with 0.37 eV in a value and 0.16 eV in a change. The barrier for electrons did worse than predicting no change, with a mean error of 1.2 eV on six junctions, whose values were derived from valence offsets and gaps, or from tunnelling fits that their authors call underestimates (Kim et al., 2017 and 2019; Cho et al., 2021). Alloys and the gaps are unchecked.", "properties": {"barrier for holes": {"bar": "missed, with too few cases, an error in a change of 0.43 eV, against a bar of 0.35 and 0.73 for predicting no change, and an error in a value of 0.58 eV, against a bar of 0.17", "least_change_taken_as_resolved": "0.75 eV"}}, "failed": {"barrier for electrons": "an error in a change of 0.83 eV, against a bar of 0.13 and 0.27 for predicting no change"}}, "warnings": "An alloy is one small ordered cell, the interfaces are undoped, and the atoms don't vibrate. Whether a layer could be grown, or would relax its strain, separate or take another structure, is untested. Each bulk layer keeps a centre of inversion, so a ferroelectric is calculated unpolarised. The superlattice's free planes can polarise. In five junctions with a titanate, barring their moves in the plane changed the r²SCAN line-up by up to 0.05 eV. Relaxed in the DFT code's r²SCAN, eleven alloys' lattice constants lay from 0.1% below to 0.8% above the interpolated ones, so an alloy's strains can be out by that much. Two B cations in equal amounts are in rock-salt order, whose gap may be far from a random alloy's. The layers share an AO plane at one interface and a BO₂ plane at the other, and the barriers are the mean of the two. Those planes leave no charge even where the cations' valences differ, so any electron gas is left out.", "definitions": "The barrier for electrons is the second layer's conduction edge less the first's, and that for holes is the first's valence edge less the second's. Of the four methods, the last is the result, and the only one that the check against measurements speaks of. The substrate only sets the lattice in the plane. Strain is positive under tension, against a lattice that in an alloy is interpolated linearly between calculated ones.", "barriers_from_the_first_layer_into_the_second_eV": {"r²SCAN": {"electrons": -2.512, "holes": -0.628}, "HSE06": {"electrons": -2.633, "holes": -0.632}, "dielectric-dependent hybrid": {"electrons": -2.893, "holes": -1.221}, "that hybrid with spin–orbit coupling": {"electrons": -2.832, "holes": -1.264}}, "calculated_alignment": "straddling (type I)", "layers": [{"material": "SrHfO₃", "is_an_ordered_model_of_an_alloy": false, "strains_along_the_cell_vectors_in_the_plane_percent": [-1.68, -1.68], "principal_strains_in_the_plane_percent": [-1.68, -1.68], "strain_along_the_growth_percent": 1.14, "mean_bonds_A": {"Hf–O": 2.071}, "mean_B_O_B_angles_degrees": {"in the plane": 155.2, "across the plane": 160.5}, "electronic_permittivity_r2scan": 4.09, "share_of_exact_exchange": 0.244, "orbitals_of_the_edges_r2scan": {"valence": {"O 2p": 0.977, "Hf 5p": 0.01, "Hf 4f": 0.01}, "conduction": {"O 2p": 0.024, "Hf 5d": 0.975}}, "gap_eV": {"r²SCAN": 4.65, "HSE06": 5.734, "dielectric-dependent hybrid": 6.424, "that hybrid with spin–orbit coupling": 6.321}, "structure_before_relaxing_A": {"symbols": ["O", "O", "O", "O", "O", "O", "O", "O", "O", "O", "O", "O", "Hf", "Hf", "Hf", "Hf", "Sr", "Sr", "Sr", "Sr"], "cell": [[5.683, 0.0, 0.0], [0.0, 5.683, 0.0], [0.0, 0.0, 8.257427]], "positions": [[1.278675, 1.562825, -0.20644], [4.120175, 1.278675, 0.20644], [1.562825, 4.404325, -0.20644], [4.404325, 4.120175, 0.20644], [0.284145, 0.0, 2.064357], [2.557355, 2.8415, 2.064357], [1.278675, 1.562825, 4.335153], [4.120175, 1.278675, 3.922274], [1.562825, 4.404325, 4.335153], [4.404325, 4.120175, 3.922274], [-0.284145, 0.0, 6.19307], [3.125645, 2.8415, 6.19307], [0.0, 0.0, 0.0], [2.8415, 2.8415, 0.0], [0.0, 0.0, 4.128713], [2.8415, 2.8415, 4.128713], [2.8415, 0.0, 2.064357], [0.0, 2.8415, 2.064357], [2.8415, 0.0, 6.19307], [0.0, 2.8415, 6.19307]]}, "structure_after_relaxing_A": {"symbols": ["O", "O", "O", "O", "O", "O", "O", "O", "O", "O", "O", "O", "Hf", "Hf", "Hf", "Hf", "Sr", "Sr", "Sr", "Sr"], "cell": [[5.683, 0.0, 0.0], [0.0, 5.683, 0.0], [0.0, 0.0, 8.267178]], "positions": [[1.171986, 1.669732, 8.000847], [4.013486, 1.171768, 0.266331], [1.669514, 4.511232, 8.000847], [4.511014, 4.013268, 0.266331], [0.347432, 0.077389, 2.066794], [2.494068, 2.918889, 2.066794], [1.171986, 1.669732, 4.39992], [4.013486, 1.171768, 3.867258], [1.669514, 4.511232, 4.39992], [4.511014, 4.013268, 3.867258], [5.335568, -0.077389, 6.200383], [3.188932, 2.764111, 6.200383], [0.0, -0.0, -0.0], [2.8415, 2.8415, -0.0], [0.0, 0.0, 4.133589], [2.8415, 2.8415, 4.133589], [2.86239, -0.149302, 2.066794], [-0.02089, 2.692198, 2.066794], [2.82061, 0.149302, 6.200383], [0.02089, 2.990802, 6.200383]]}}, {"material": "AgNbO₃", "is_an_ordered_model_of_an_alloy": false, "strains_along_the_cell_vectors_in_the_plane_percent": [2.3, 2.3], "principal_strains_in_the_plane_percent": [2.3, 2.3], "strain_along_the_growth_percent": -1.27, "mean_bonds_A": {"Nb–O": 2.009}, "mean_B_O_B_angles_degrees": {"in the plane": 165.4, "across the plane": 157.7}, "electronic_permittivity_r2scan": 7.09, "share_of_exact_exchange": 0.141, "orbitals_of_the_edges_r2scan": {"valence": {"O 2p": 0.614, "Ag 4d": 0.386}, "conduction": {"Nb 4d": 0.999}}, "gap_eV": {"r²SCAN": 1.51, "HSE06": 2.469, "dielectric-dependent hybrid": 2.31, "that hybrid with spin–orbit coupling": 2.225}, "structure_before_relaxing_A": {"symbols": ["O", "O", "O", "O", "O", "O", "O", "O", "O", "O", "O", "O", "Nb", "Nb", "Nb", "Nb", "Ag", "Ag", "Ag", "Ag"], "cell": [[5.683, 0.0, 0.0], [0.0, 5.683, 0.0], [0.0, 0.0, 7.749351]], "positions": [[1.278675, 1.562825, -0.193733], [4.120175, 1.278675, 0.193733], [1.562825, 4.404325, -0.193733], [4.404325, 4.120175, 0.193733], [0.284152, 0.0, 1.937338], [2.557348, 2.8415, 1.937338], [1.278675, 1.562825, 4.068408], [4.120175, 1.278675, 3.680943], [1.562825, 4.404325, 4.068408], [4.404325, 4.120175, 3.680943], [-0.284152, 0.0, 5.812013], [3.125652, 2.8415, 5.812013], [0.0, 0.0, 0.0], [2.8415, 2.8415, 0.0], [0.0, 0.0, 3.874675], [2.8415, 2.8415, 3.874675], [2.8415, 0.0, 1.937338], [0.0, 2.8415, 1.937338], [2.8415, 0.0, 5.812013], [0.0, 2.8415, 5.812013]]}, "structure_after_relaxing_A": {"symbols": ["O", "O", "O", "O", "O", "O", "O", "O", "O", "O", "O", "O", "Nb", "Nb", "Nb", "Nb", "Ag", "Ag", "Ag", "Ag"], "cell": [[5.683, 0.0, 0.0], [0.0, 5.683, 0.0], [0.0, 0.0, 7.75638]], "positions": [[1.420974, 1.420477, 7.499612], [4.262474, 1.421023, 0.256768], [1.420526, 4.261977, 7.499612], [4.262026, 4.262523, 0.256768], [0.382145, -5.2e-05, 1.939095], [2.459355, 2.841448, 1.939095], [1.420974, 1.420477, 4.134958], [4.262474, 1.421023, 3.621422], [1.420526, 4.261977, 4.134958], [4.262026, 4.262523, 3.621422], [5.300855, 5.2e-05, 5.817285], [3.223645, 2.841552, 5.817285], [0.0, 0.0, 0.0], [2.8415, 2.8415, 0.0], [0.0, 0.0, 3.87819], [2.8415, 2.8415, 3.87819], [2.866966, 0.000156, 1.939095], [-0.025466, 2.841656, 1.939095], [2.816034, -0.000156, 5.817285], [0.025466, 2.841344, 5.817285]]}}], "superlattice": {"thicknesses_A": {"AgNbO₃": 21.3, "SrHfO₃": 26.9}, "atoms_held": [1, 3, 6, 8, 11, 14, 17, 20, 23, 26, 29, 31, 34, 36, 39, 42, 45, 48, 51, 53, 56, 59, 63, 66, 70, 73, 76, 79, 82, 85, 89, 92, 95, 98, 102, 105, 108, 111, 115, 118], "structure_before_relaxing_A": {"symbols": ["O", "O", "O", "O", "O", "O", "O", "O", "O", "O", "O", "O", "O", "O", "O", "O", "O", "O", "O", "O", "O", "O", "O", "O", "O", "O", "O", "O", "O", "O", "O", "O", "O", "Nb", "Nb", "Nb", "Nb", "Nb", "Nb", "Nb", "Nb", "Nb", "Nb", "Nb", "Ag", "Ag", "Ag", "Ag", "Ag", "Ag", "Ag", "Ag", "Ag", "Ag", "Ag", "O", "O", "O", "O", "O", "O", "O", "O", "O", "O", "O", "O", "O", "O", "O", "O", "O", "O", "O", "O", "O", "O", "O", "O", "O", "O", "O", "O", "O", "O", "O", "O", "O", "O", "O", "O", "O", "O", "O", "Hf", "Hf", "Hf", "Hf", "Hf", "Hf", "Hf", "Hf", "Hf", "Hf", "Hf", "Hf", "Hf", "Sr", "Sr", "Sr", "Sr", "Sr", "Sr", "Sr", "Sr", "Sr", "Sr", "Sr", "Sr", "Sr"], "cell": [[5.683, 0.0, 0.0], [0.0, 5.683, 0.0], [0.0, 0.0, 48.198373]], "positions": [[1.420974, 1.420477, 47.941605], [1.420974, 1.420477, 7.499612], [1.420974, 1.420477, 15.255992], [4.262474, 1.421023, 8.013148], [4.262474, 1.421023, 15.769528], [1.420526, 4.261977, 47.941605], [1.420526, 4.261977, 7.499612], [1.420526, 4.261977, 15.255992], [4.262026, 4.262523, 8.013148], [4.262026, 4.262523, 15.769528], [0.382145, 5.682948, 1.939095], [0.382145, 5.682948, 9.695475], [0.382145, 5.682948, 17.451855], [2.459355, 2.841448, 1.939095], [2.459355, 2.841448, 9.695475], [2.459355, 2.841448, 17.451855], [1.420974, 1.420477, 4.134958], [1.420974, 1.420477, 11.891338], [1.420974, 1.420477, 19.647718], [4.262474, 1.421023, 3.621422], [4.262474, 1.421023, 11.377802], [4.262474, 1.421023, 19.134182], [1.420526, 4.261977, 4.134958], [1.420526, 4.261977, 11.891338], [1.420526, 4.261977, 19.647718], [4.262026, 4.262523, 3.621422], [4.262026, 4.262523, 11.377802], [4.262026, 4.262523, 19.134182], [5.300855, 5.2e-05, 5.817285], [5.300855, 5.2e-05, 13.573665], [3.223645, 2.841552, 5.817285], [3.223645, 2.841552, 13.573665], [3.223645, 2.841552, 21.330045], [0.0, 0.0, -0.0], [0.0, 0.0, 7.75638], [0.0, 0.0, 15.51276], [2.8415, 2.8415, 7.75638], [2.8415, 2.8415, 15.51276], [0.0, 0.0, 3.87819], [0.0, 0.0, 11.63457], [0.0, 0.0, 19.39095], [2.8415, 2.8415, 3.87819], [2.8415, 2.8415, 11.63457], [2.8415, 2.8415, 19.39095], [2.866966, 0.000156, 1.939095], [2.866966, 0.000156, 9.695475], [2.866966, 0.000156, 17.451855], [5.657534, 2.841656, 1.939095], [5.657534, 2.841656, 9.695475], [5.657534, 2.841656, 17.451855], [2.816034, 5.682844, 5.817285], [2.816034, 5.682844, 13.573665], [0.025466, 2.841344, 5.817285], [0.025466, 2.841344, 13.573665], [0.025466, 2.841344, 21.330045], [1.171986, 1.669732, 23.130509], [1.171986, 1.669732, 31.397687], [1.171986, 1.669732, 39.664865], [4.013486, 1.171768, 23.663171], [4.013486, 1.171768, 31.930349], [4.013486, 1.171768, 40.197527], [4.013486, 1.171768, 0.266331], [1.669514, 4.511232, 23.130509], [1.669514, 4.511232, 31.397687], [1.669514, 4.511232, 39.664865], [4.511014, 4.013268, 23.663171], [4.511014, 4.013268, 31.930349], [4.511014, 4.013268, 40.197527], [4.511014, 4.013268, 0.266331], [0.347432, 0.077389, 25.463634], [0.347432, 0.077389, 33.730812], [0.347432, 0.077389, 41.99799], [2.494068, 2.918889, 25.463634], [2.494068, 2.918889, 33.730812], [2.494068, 2.918889, 41.99799], [1.171986, 1.669732, 27.79676], [1.171986, 1.669732, 36.063938], [1.171986, 1.669732, 44.331116], [4.013486, 1.171768, 27.264098], [4.013486, 1.171768, 35.531276], [4.013486, 1.171768, 43.798454], [1.669514, 4.511232, 27.79676], [1.669514, 4.511232, 36.063938], [1.669514, 4.511232, 44.331116], [4.511014, 4.013268, 27.264098], [4.511014, 4.013268, 35.531276], [4.511014, 4.013268, 43.798454], [5.335568, 5.605611, 21.330045], [5.335568, 5.605611, 29.597223], [5.335568, 5.605611, 37.864401], [5.335568, 5.605611, 46.131579], [3.188932, 2.764111, 29.597223], [3.188932, 2.764111, 37.864401], [3.188932, 2.764111, 46.131579], [-0.0, 0.0, 23.39684], [-0.0, 0.0, 31.664018], [-0.0, 0.0, 39.931196], [2.8415, 2.8415, 23.39684], [2.8415, 2.8415, 31.664018], [2.8415, 2.8415, 39.931196], [2.8415, 2.8415, 0.0], [-0.0, 0.0, 27.530429], [-0.0, 0.0, 35.797607], [-0.0, 0.0, 44.064785], [2.8415, 2.8415, 27.530429], [2.8415, 2.8415, 35.797607], [2.8415, 2.8415, 44.064785], [2.86239, 5.533698, 25.463634], [2.86239, 5.533698, 33.730812], [2.86239, 5.533698, 41.99799], [5.66211, 2.692198, 25.463634], [5.66211, 2.692198, 33.730812], [5.66211, 2.692198, 41.99799], [2.82061, 0.149302, 21.330045], [2.82061, 0.149302, 29.597223], [2.82061, 0.149302, 37.864401], [2.82061, 0.149302, 46.131579], [0.02089, 2.990802, 29.597223], [0.02089, 2.990802, 37.864401], [0.02089, 2.990802, 46.131579]]}, "structure_after_relaxing_A": {"symbols": ["O", "O", "O", "O", "O", "O", "O", "O", "O", "O", "O", "O", "O", "O", "O", "O", "O", "O", "O", "O", "O", "O", "O", "O", "O", "O", "O", "O", "O", "O", "O", "O", "O", "Nb", "Nb", "Nb", "Nb", "Nb", "Nb", "Nb", "Nb", "Nb", "Nb", "Nb", "Ag", "Ag", "Ag", "Ag", "Ag", "Ag", "Ag", "Ag", "Ag", "Ag", "Ag", "O", "O", "O", "O", "O", "O", "O", "O", "O", "O", "O", "O", "O", "O", "O", "O", "O", "O", "O", "O", "O", "O", "O", "O", "O", "O", "O", "O", "O", "O", "O", "O", "O", "O", "O", "O", "O", "O", "O", "Hf", "Hf", "Hf", "Hf", "Hf", "Hf", "Hf", "Hf", "Hf", "Hf", "Hf", "Hf", "Hf", "Sr", "Sr", "Sr", "Sr", "Sr", "Sr", "Sr", "Sr", "Sr", "Sr", "Sr", "Sr", "Sr"], "cell": [[5.683, 0.0, 0.0], [0.0, 5.683, 0.0], [0.0, 0.0, 48.198373]], "positions": [[1.267187, 1.441172, 47.812912], [1.420974, 1.420477, 7.499612], [1.560298, 1.267754, 15.227029], [4.262474, 1.421023, 8.013148], [4.461016, 1.601189, 15.757395], [1.520234, 4.348652, 47.8024], [1.420526, 4.261977, 7.499612], [1.27883, 4.108553, 15.262555], [4.262026, 4.262523, 8.013148], [4.06583, 4.434782, 15.773749], [0.38337, 5.651639, 1.922651], [0.382145, 5.682948, 9.695475], [0.346686, 5.625266, 17.440104], [2.444295, 2.809928, 1.997494], [2.459355, 2.841448, 9.695475], [2.492131, 2.691108, 17.430049], [1.543134, 1.260637, 4.160495], [1.420974, 1.420477, 11.891338], [1.275755, 1.492634, 19.686508], [4.403564, 1.571507, 3.617468], [4.262474, 1.421023, 11.377802], [4.100606, 1.18104, 19.230471], [1.238568, 4.104947, 4.166702], [1.420526, 4.261977, 11.891338], [1.627333, 4.389376, 19.586772], [4.089705, 4.435054, 3.607956], [4.262026, 4.262523, 11.377802], [4.388222, 4.075104, 19.087671], [5.300176, 0.018902, 5.81458], [5.300855, 5.2e-05, 13.573665], [3.226357, 2.870684, 5.823558], [3.223645, 2.841552, 13.573665], [3.19555, 2.804762, 21.284772], [0.01563, -0.01254, -0.006551], [0.0, 0.0, 7.75638], [0.024298, 0.231781, 15.504661], [2.8415, 2.8415, 7.75638], [2.820857, 3.066438, 15.506138], [-0.246774, 0.029374, 3.847419], [0.0, 0.0, 11.63457], [-0.008288, 0.149728, 19.392028], [2.571683, 2.810349, 3.927089], [2.8415, 2.8415, 11.63457], [2.880104, 3.007463, 19.368267], [2.787341, -0.035563, 1.90292], [2.866966, 0.000156, 9.695475], [2.833391, 0.118622, 17.398262], [5.604159, 2.870089, 1.942124], [5.657534, 2.841656, 9.695475], [5.712849, 2.955625, 17.424611], [2.771041, 5.634326, 5.84113], [2.816034, 5.682844, 13.573665], [-0.059649, 2.847892, 5.883697], [0.025466, 2.841344, 13.573665], [0.010688, 2.933743, 21.491849], [1.195802, 1.648761, 23.084555], [1.171986, 1.669732, 31.397687], [1.170424, 1.662082, 39.670364], [4.031809, 1.174802, 23.596188], [4.013486, 1.171768, 31.930349], [4.011478, 1.157866, 40.197822], [4.119027, 1.120828, 0.115753], [1.738854, 4.563721, 23.23216], [1.669514, 4.511232, 31.397687], [1.672162, 4.503848, 39.66882], [4.466001, 4.062347, 23.768882], [4.511014, 4.013268, 31.930349], [4.515425, 3.999771, 40.197612], [4.500618, 4.033035, 0.103894], [0.345247, 0.10838, 25.450695], [0.347432, 0.077389, 33.730812], [0.340257, 0.053184, 42.003682], [2.495555, 2.845564, 25.451497], [2.494068, 2.918889, 33.730812], [2.50512, 2.89883, 42.000086], [1.180123, 1.658343, 27.811001], [1.171986, 1.669732, 36.063938], [1.166888, 1.64291, 44.317908], [4.022632, 1.166864, 27.276405], [4.013486, 1.171768, 35.531276], [4.011256, 1.133385, 43.813918], [1.673402, 4.501906, 27.770409], [1.669514, 4.511232, 36.063938], [1.674042, 4.48363, 44.323104], [4.51169, 4.00962, 27.245335], [4.511014, 4.013268, 35.531276], [4.518027, 3.980184, 43.824607], [5.381005, 5.452587, 21.283629], [5.341388, 5.593434, 29.593394], [5.335568, 5.605611, 37.864401], [5.363657, 5.586937, 46.157774], [3.188756, 2.768686, 29.594362], [3.188932, 2.764111, 37.864401], [3.17528, 2.724457, 46.128397], [0.017787, -0.036179, 23.397585], [0.0, 0.0, 31.664018], [-0.000442, -0.009727, 39.930612], [2.84279, 2.846007, 23.398839], [2.8415, 2.8415, 31.664018], [2.843577, 2.83175, 39.931895], [2.845205, 2.830763, -0.003386], [0.005569, -0.005519, 27.524107], [0.0, 0.0, 35.797607], [0.007207, -0.030136, 44.065778], [2.84585, 2.831243, 27.523518], [2.8415, 2.8415, 35.797607], [2.841088, 2.807229, 44.070451], [2.882894, 5.53504, 25.444372], [2.86239, 5.533698, 33.730812], [2.862953, 5.514351, 42.001315], [5.664593, 2.67762, 25.450984], [5.66211, 2.692198, 33.730812], [5.665345, 2.675892, 42.003599], [2.830255, 0.175186, 21.393483], [2.820712, 0.143025, 29.58707], [2.82061, 0.149302, 37.864401], [2.834873, 0.090608, 46.139814], [0.021575, 2.985505, 29.593489], [0.02089, 2.990802, 37.864401], [0.014864, 2.943634, 46.142379]]}}, "run_times": ["r²SCAN relaxation of a strained layer in the DFT code, 4 runs (20 atoms): 43 to 104 s each on 16 vCPUs (AMD EPYC, Intel Xeon).", "r²SCAN bands and permittivity of a strained layer in the DFT code, 2 runs (20 atoms): 70 to 116 s each on 16 vCPUs (AMD EPYC).", "r²SCAN, HSE06, dielectric-dependent hybrid and spin–orbit levels of a strained layer in the DFT code, 2 runs (20 atoms): 172 to 237 s each on 16 vCPUs (AMD EPYC, Intel Xeon).", "r²SCAN relaxation of the superlattice (120 atoms): 469 s on 16 vCPUs (Intel Xeon)."]}